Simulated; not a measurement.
{"formula": "LaMg2NbN4", "space_group": "Pmn2_1", "property": "Seebeck coefficient against doping and temperature", "of": {"carriers": "electrons"}, "method": {"name": "Boltzmann equation at a constant relaxation time, on HSE06's bands with spin–orbit coupling, as our own script fitted them to its levels and r²SCAN's", "program": "The DFT code and BoltzTraP2 26.3.1", "known_error": "In our only tests with gaps over 1 eV in r²SCAN, on three oxides and TiCoSb, whose gaps reach 2.2 eV, it fell short of all 14 measured coefficients, typically by a third."}, "notes": ["BoltzTraP2 interpolated the bands from 217 k-points that symmetry leaves distinct, and misses further points near the edges by about 1 meV.", "Each mass is that of one parabolic band with as many electrons and the same conductivity or Seebeck coefficient.", "The values without an axis are for grains of all orientations side by side.", "While one sign of carrier conducts, the coefficient depends on how the relaxation time changes with energy, and not on its length. The second set of values has scattering in proportion to the density of states, which in doped crystals missed measurements by more, nearly always falling short, and sometimes had the wrong sign.", "Doping only moves the Fermi level in the static crystal's bands, which is crude at 10²¹ per cm³. Phonon drag and polarons are left out, and whether the crystal can be so doped or so heated isn't calculated.", "The remaining notes are on the crystal's structure and ground state.", "The gap in r²SCAN is typically 20 to 30% too narrow, by our tests."], "values": {"net_doping_per_cm3": [1e+18, 1e+19, 1e+20, 1e+21], "seebeck_coefficient_microvolt_per_K": {"300 K": [-441, -248, -87, -49], "600 K": [-531, -334, -153, -83], "900 K": [-598, -401, -217, -112]}, "seebeck_coefficient_with_scattering_by_density_of_states_microvolt_per_K": {"300 K": [-393, -204, -61, 52], "600 K": [-480, -284, -104, 41], "900 K": [-529, -331, -141, 14]}, "seebeck_coefficient_by_axis_microvolt_per_K": {"a": {"300 K": [-438, -244, -86, -25], "600 K": [-526, -330, -148, -51], "900 K": [-585, -387, -200, -77]}, "b": {"300 K": [-444, -250, -89, -4], "600 K": [-527, -330, -142, -27], "900 K": [-574, -377, -185, -53]}, "c": {"300 K": [-443, -249, -88, -80], "600 K": [-541, -345, -170, -122], "900 K": [-633, -437, -258, -152]}}, "conductivity_over_relaxation_time_1e18_per_ohm_m_s": {"300 K": [0.043, 0.43, 4.2, 25], "600 K": [0.042, 0.41, 4.0, 24], "900 K": [0.037, 0.37, 3.5, 23]}, "conductivity_over_relaxation_time_by_axis_1e18_per_ohm_m_s": {"a": {"300 K": [0.057, 0.56, 5.4, 27], "600 K": [0.053, 0.53, 5.0, 25], "900 K": [0.046, 0.45, 4.2, 22]}, "b": {"300 K": [0.035, 0.35, 3.6, 11], "600 K": [0.034, 0.34, 3.3, 11], "900 K": [0.028, 0.28, 2.6, 11]}, "c": {"300 K": [0.037, 0.37, 3.7, 37], "600 K": [0.037, 0.37, 3.7, 36], "900 K": [0.036, 0.36, 3.6, 35]}}, "fermi_level_above_the_conduction_band_bottom_eV": {"300 K": [-0.07, 0.0, 0.11, 0.38], "600 K": [-0.19, -0.07, 0.09, 0.36], "900 K": [-0.34, -0.16, 0.04, 0.32]}, "conductivity_mass_in_electron_masses": {"300 K": [0.66, 0.66, 0.66, 1.1], "600 K": [0.68, 0.68, 0.71, 1.2], "900 K": [0.77, 0.77, 0.81, 1.2]}, "seebeck_mass_in_electron_masses": {"300 K": [0.66, 0.67, 0.66, 1.7], "600 K": [0.67, 0.67, 0.68, 1.4], "900 K": [0.75, 0.75, 0.8, 1.4]}, "highest_power_factor_over_relaxation_time_1e10_W_per_m_K2_s": {"300 K": 6.0, "600 K": 16, "900 K": 28}, "doping_at_that_power_factor_per_cm3": {"300 K": 1e+21, "600 K": 1e+21, "900 K": 1e+21}, "seebeck_coefficient_at_that_power_factor_microvolt_per_K": {"300 K": -49, "600 K": -83, "900 K": -112}, "with_a_coefficient_of_at_least_100_microvolt_per_K": {"highest_power_factor_over_relaxation_time_1e10_W_per_m_K2_s": {"300 K": 3.5, "600 K": 9.4}, "doping_at_that_power_factor_per_cm3": {"300 K": 5e+19, "600 K": 1e+20}, "seebeck_coefficient_at_that_power_factor_microvolt_per_K": {"300 K": -128, "600 K": -135}}, "gap_of_these_bands_eV": 3.5}, "structure": {"cell": {"a": 7.4, "b": 5.938, "c": 5.465}, "sites": [["La", "2a", 0, 0.1776, 0], ["Mg", "4b", 0.2493, 0.3316, 0.4846], ["Nb", "2a", 0, 0.8056, 0.4797], ["N", "2a", 0, 0.1352, 0.5322], ["N", "2a", 0, 0.786, 0.1245], ["N", "4b", 0.2162, 0.6608, 0.6055]], "relaxed_in": "r²SCAN", "starting_structure": "a calculated one from the Alexandria database"}, "ground_state": {"method": "r²SCAN", "program": "dft", "energy_above_hull_meV_per_atom": 10, "magnetic_order": "none"}, "notes_on_the_results": {"notes": ["The bands are r²SCAN's, corrected by a fit to HSE06's own levels at 38 k-points. Near the edges the fit misses a point that is left out of it by about 4 meV, on average.", "The bands have a gap of 3.50 eV, against a gap of 2.83 eV in r²SCAN with spin–orbit coupling. HSE06 places f bands only roughly, so these results would be unreliable if the narrow f bands of La lay near a band edge, which this calculation doesn't tell.", "Within 0.3 eV of their bottom, the conduction bands have minima at Γ (one valley).", "The highest power factor is sought among the dopings of 10¹⁷ to 10²¹ per cm³ that give the coefficient the carriers' own sign, and leave the Fermi level within 0.5 eV of the gap. At 300, 600 and 900 K it is still rising at one of those limits. At 300 and 600 K its coefficient is under 100 μV/K in size, so the carriers' own conduction of heat would leave a poor thermoelectric."]}, "run_times": {"this_property": ["r²SCAN+SOC single point with band energies, 7 runs (16 atoms, 36 k-points): from 12 s (bands at 4 k-points) to 47 s (bands at 39 k-points) on 16 vCPUs (Intel Xeon), summing to 3.4 min.", "Gaussian-process model of a hybrid's correction to the bands, 3 runs: 2 to 3 s each on 4 vCPUs (Intel Xeon), summing to 8 s.", "HSE06+SOC single point with band energies, 3 runs (16 atoms, 3×3×3 k-mesh, light settings): from 3.9 min (bands at 12 k-points) to 6.7 min (bands at 9 k-points) on 16 vCPUs (Intel Xeon), summing to 16 min.", "BoltzTraP2, band interpolation and Boltzmann transport (16 atoms, 26 bands, 217 irreducible k-points): 7 s on 4 vCPUs (Intel Xeon).", "BoltzTraP2, band interpolation and search for valleys (16 atoms, 26 bands, 217 irreducible k-points): 3 s on 4 vCPUs (Intel Xeon).", "Together these used 5.2 vCPU-hours."]}}